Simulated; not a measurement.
{"formula": "Ta2RhIrGe2", "space_group": "Pm", "property": "relaxed structure and formation energy", "method": {"name": "r²SCAN", "program": "dft", "known_error": "On alloys and other crystals with few anions or none in our tests, it missed measured formation enthalpies by 0.05 eV per atom and volumes by 1.5% on average. Its competing phases and elements may have used any of our builds. Put on one zero, their energies agreed within 0.13 meV per atom in nine of ten, but about one magnetic run in fifty ended in another state."}, "notes": ["A learned potential took the relaxation's first steps, and DFT finished it. No distortion of lower symmetry was looked for, except any that an order of spins or orbitals brings, so the crystal may be unstable against one.", "The values with spin–orbit coupling rest on a further run, with no atom moved. All the others leave it out.", "The hull is built from a list of measured and predicted phases of these elements, in the same method. Most of those were relaxed by a learned potential and then loosely by DFT, which in a few left the potential's cell as it was.", "In our tests the cohesive energies of 22 transition metals missed by 0.4 eV per atom on average, and a compound carries its elements' errors in proportion.", "A label such as Ta1 counts that element's sites, in the structure's order.", "The formation energy is relative to bcc Ta, fcc Rh, fcc Ir and diamond Ge.", "Our list of phases has no other structure of this formula, so none was compared.", "In an intermetallic compound, boride, carbide or silicide of a transition metal, the gap in r²SCAN can be too wide as well as too narrow."], "structure": {"cell": {"a": 7.299, "b": 4.214, "c": 13.975, "beta": 100.02}, "sites": [["Ta", "1a", 0, 0, 0], ["Ta", "1a", 0.2488, 0, 0.7499], ["Ta", "1a", 0.4988, 0, 0.5003], ["Ta", "1a", 0.7496, 0, 0.2487], ["Ta", "1b", 0.0012, 0.5, 0.5005], ["Ta", "1b", 0.2493, 0.5, 0.2486], ["Ta", "1b", 0.5, 0.5, 0.0006], ["Ta", "1b", 0.7513, 0.5, 0.7507], ["Rh", "1a", 0.1871, 0, 0.5628], ["Rh", "1a", 0.6875, 0, 0.0616], ["Rh", "1a", 0.9376, 0, 0.8131], ["Rh", "1b", 0.1867, 0.5, 0.0616], ["Ir", "1a", 0.4373, 0, 0.3122], ["Ir", "1b", 0.4376, 0.5, 0.8129], ["Ir", "1b", 0.6879, 0.5, 0.5627], ["Ir", "1b", 0.9373, 0.5, 0.3124], ["Ge", "1a", 0.1252, 0, 0.3758], ["Ge", "1a", 0.3742, 0, 0.1232], ["Ge", "1a", 0.6269, 0, 0.8757], ["Ge", "1a", 0.8771, 0, 0.6262], ["Ge", "1b", 0.1231, 0.5, 0.8753], ["Ge", "1b", 0.3729, 0.5, 0.6247], ["Ge", "1b", 0.6247, 0.5, 0.3749], ["Ge", "1b", 0.8743, 0.5, 0.1233]], "relaxed_in": "r²SCAN", "before_relaxation": {"source": "a calculated one from the Open Quantum Materials Database", "space_group": "Pm", "cell": {"a": 7.346, "b": 4.241, "c": 14.065, "beta": 100.02}, "sites": [["Ta", "1a", 0, 0, 0], ["Ta", "1a", 0.249, 0, 0.75], ["Ta", "1a", 0.4991, 0, 0.5003], ["Ta", "1a", 0.7496, 0, 0.2489], ["Ta", "1b", 0.0008, 0.5, 0.5003], ["Ta", "1b", 0.2493, 0.5, 0.2489], ["Ta", "1b", 0.4999, 0.5, 0.0005], ["Ta", "1b", 0.7509, 0.5, 0.7505], ["Rh", "1a", 0.1871, 0, 0.5627], ["Rh", "1a", 0.6875, 0, 0.0617], ["Rh", "1a", 0.9374, 0, 0.813], ["Rh", "1b", 0.1867, 0.5, 0.0617], ["Ir", "1a", 0.4373, 0, 0.3123], ["Ir", "1b", 0.4375, 0.5, 0.8128], ["Ir", "1b", 0.6878, 0.5, 0.5627], ["Ir", "1b", 0.9372, 0.5, 0.3124], ["Ge", "1a", 0.1252, 0, 0.3759], ["Ge", "1a", 0.3742, 0, 0.1234], ["Ge", "1a", 0.627, 0, 0.8757], ["Ge", "1a", 0.8771, 0, 0.6261], ["Ge", "1b", 0.1231, 0.5, 0.8753], ["Ge", "1b", 0.3728, 0.5, 0.6246], ["Ge", "1b", 0.6247, 0.5, 0.3749], ["Ge", "1b", 0.8744, 0.5, 0.1234]]}}, "values": {"formation_energy_eV_per_atom": -0.66, "energy_above_hull_meV_per_atom": 0, "cohesive_energy_eV_per_atom": 6.7, "band_gap_eV": 1.19, "gap_is_direct": true, "least_direct_gap_eV": 1.19, "density_g_per_cm3": 12.59, "volume_Å3_per_atom": 17.64, "magnetic_order": "none", "formation_energy_with_spin_orbit_eV_per_atom": -0.661, "band_gap_with_spin_orbit_eV": 1.16, "least_direct_gap_with_spin_orbit_eV": 1.16, "dimensions_of_bonding": 3, "is_polar": true, "nearest_neighbours_Å": {"Rh–Ge": 2.56, "Ta–Rh": 2.57, "Ir–Ge": 2.58}, "neighbours": {"Ta1": "4 Rh (2 at 2.57 and 2 at 2.58 Å) and 6 Ge (2 at 2.96 and 4 at 2.97 Å)", "Ta2, Ta5 and Ta8": "2 Rh at 2.57 to 2.58 Å, 2 Ir at 2.58 to 2.59 Å and 6 Ge at 2.95 to 3.01 Å", "Ta3, Ta4 and Ta6": "1 Rh at 2.57 to 2.58 Å, 3 Ir at 2.59 Å and 6 Ge at 2.97 to 3.00 Å", "Ta7": "3 Rh at 2.58 Å, 1 Ir at 2.58 Å and 6 Ge (3 at 2.96, 2 at 2.98 and 1 at 2.99 Å)", "Rh1, Rh2, Rh3 and Rh4": "4 Ge at 2.56 to 2.58 Å and 4 Ta at 2.57 to 2.58 Å", "Ir1, Ir2, Ir3 and Ir4": "4 Ge at 2.58 to 2.60 Å and 4 Ta at 2.58 to 2.59 Å", "Ge1": "1 Rh at 2.57 Å, 3 Ir at 2.59 Å and 6 Ta (3 at 2.97 and 3 at 3.00 Å)", "Ge2, Ge5 and Ge8": "3 Rh at 2.56 to 2.58 Å, 1 Ir at 2.59 to 2.60 Å and 6 Ta at 2.96 to 2.99 Å", "Ge3, Ge4 and Ge6": "2 Rh at 2.56 to 2.57 Å, 2 Ir at 2.59 Å and 6 Ta at 2.95 to 3.01 Å", "Ge7": "4 Ir (3 at 2.58 and 1 at 2.59 Å) and 6 Ta at 2.99 Å"}, "lowest_mixture_of_other_formulas": [{"formula": "TaIrGe", "space_group": "F-43m", "share_of_atoms": 0.5, "formation_energy_eV_per_atom": -0.703, "structure_is_from": "Alexandria"}, {"formula": "TaRhGe", "space_group": "F-43m", "share_of_atoms": 0.5, "formation_energy_eV_per_atom": -0.616, "structure_is_by_analogy": true}], "energy_above_that_mixture_meV_per_atom": 0}, "notes_on_the_results": {"notes": ["No moments survive from a start with parallel spins.", "The band gap is direct, at Γ. The conduction bands are as low at the zone-boundary point k = (0.5, 0.5, −0.5), to within 0.01 eV. Here k is in the reciprocal axes of the conventional cell."]}, "run_times": {"relaxation_and_ground_state": ["The learned potential PET-MAD, first guess at the structure, which DFT may not use (24 atoms): 11 s on 4 vCPUs (AMD EPYC).", "r²SCAN single point, 2 runs (24 atoms): 17 s (18 k-points) and 60 s (24 k-points, spin-polarised) on 4 vCPUs (AMD EPYC).", "r²SCAN single point (24 atoms, 100 k-points): 24 s on 16 vCPUs (AMD EPYC).", "r²SCAN relaxation (24 atoms, 24 k-points, 4 steps): 24 s on 16 vCPUs (AMD EPYC).", "r²SCAN single point with band energies, 2 runs (24 atoms, 24 k-points): 29 s (bands at 36 k-points) and 38 s (bands at 68 k-points) on 16 vCPUs (AMD EPYC).", "r²SCAN+SOC single point with band energies (24 atoms, 18 k-points, bands at 10 k-points): 40 s on 16 vCPUs (AMD EPYC).", "Together these used 47 vCPU-minutes."]}}